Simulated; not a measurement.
{"formula": "Hf4Ir2Cu3", "space_group": "P-3m1", "property": "Bader charges", "method": {"name": "r²SCAN, with Bader's analysis of the density", "program": "our DFT code", "known_error": "In our tests on over 100 crystals, our DFT code's and VASP's mean charges of an element differed by 0.01 e in the median, and by about 0.3 e at most, in perchlorates, where our DFT code's match a calculation with all the electrons."}, "notes": ["Sites are numbered by element in the order of the structure's list, and are given only where an element's atoms differ by 0.05 e or more.", "A Bader charge is not an oxidation state: in a salt it's usually smaller, and in an alloy it also counts how the atoms share the space.", "Our own script averages the atoms' charges, and gives any maximum of the density on a bond between two like atoms of a non-metal or metalloid to those atoms.", "Electrons between the atoms, as in an electride, count as an atom's unless the density has a maximum there.", "The values leave out spin–orbit coupling."], "values": {"mean_charges_e": {"Hf": 1.57, "Ir": -2.27, "Cu": -0.58}, "charges_of_unlike_sites_e": {"Hf1": 1.52, "Hf2": 1.62, "Cu1": -0.54, "Cu2": -0.6}, "mean_basin_volumes_Å3": {"Hf": 13.9, "Ir": 25.3, "Cu": 15.5}}, "structure": {"cell": {"a": 4.412, "c": 9.062}, "sites": [["Hf", "2c", 0, 0, 0.3368], ["Hf", "2d", "1/3", "2/3", 0.113], ["Ir", "2d", "1/3", "2/3", 0.8098], ["Cu", "1a", 0, 0, 0], ["Cu", "2d", "1/3", "2/3", 0.5075]], "relaxed_in": "r²SCAN", "starting_structure": "a calculated one from the Alexandria database"}, "ground_state": {"method": "r²SCAN", "program": "our DFT code", "energy_above_hull_meV_per_atom": 105, "magnetic_order": "none"}, "run_times": {"this_property": ["Our DFT code, r²SCAN single point with Bader charges (9 atoms, 726 k-points): 27 s on 4 vCPUs (AMD EPYC)."]}}